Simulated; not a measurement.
{"formula": "Be2TeSe", "space_group": "P-4m2", "property": "refractive index and optical absorption", "method": {"name": "r²SCAN by independent particles, moved to HSE06's gap, without excitons, local fields, phonons or spin–orbit coupling", "program": "dft", "known_error": "In our tests on 54 crystals with direct gaps over 1.2 eV, it missed the refractive index measured below the gap by 3% on average, while Abbe numbers were about a quarter too high, and absorption near the edge was often only half the measured."}, "notes": ["If p, d or f levels of Te form a band edge, spin–orbit coupling mixes them, which can brighten a weak or forbidden transition, though not one that parity forbids, and can shrink the spread between polarisations.", "The onsets share the error of HSE06's gap. In our tests on 150 semiconductors to which it gave 1 to 4 eV, HSE06 missed the measured gap by 0.3 eV on average, and was up to about 1 eV too narrow in ionic ones.", "The remaining notes are on the crystal's structure and ground state.", "The gap in r²SCAN is typically 20 to 30% too narrow, by our tests.", "With spin–orbit coupling a gap in r²SCAN is usually too narrow, so it needn't be nearer the real one than the gap without."], "caution": "Some of these results are doubtful; see the notes after them.", "structure": {"cell": {"a": 3.834, "c": 5.407}, "sites": [["Be", "2g", 0, 0.5, 0.2705], ["Te", "1a", 0, 0, 0], ["Se", "1c", 0.5, 0.5, 0.5]], "relaxed_in": "r²SCAN", "starting_structure": "a calculated one from the Open Quantum Materials Database"}, "values": {"refractive_index_at_long_wavelengths": 2.5, "electronic_permittivity": 6.24, "refractive_index_at_589_nm": 2.61, "refractive_index_at_589_nm_by_polarisation": {"across c": 2.61, "along c": 2.62}, "birefringence_at_long_wavelengths": 0.007, "birefringence_at_589_nm": 0.011, "abbe_number": null, "onset_of_direct_absorption_at_1_per_μm_eV": 3.71, "onset_above_band_gap_eV": 1.08, "onset_of_direct_absorption_at_10_per_μm_eV": 4.96, "direct_absorption_at_589_nm_per_μm": 0, "efficiency_of_an_ideal_solar_cell_0.5_μm_thick_by_direct_absorption_percent": 2.3}, "ground_state": {"method": "r²SCAN", "program": "dft", "energy_above_hull_meV_per_atom": 42, "magnetic_order": "none"}, "notes_on_the_results": {"notes": ["Every transition is moved up by 0.33 eV, which makes the least direct gap 2.62 eV, as in HSE06. That is also its band gap.", "The transition across r²SCAN's least direct gap, at Γ, is weak: its Kane energy 2|p|²/m is 0.02 eV, as a mean over polarisations (0.03 across c and 0.00 along c). That is summed over the 2 transitions within about 0.03 eV of the lowest. The first transition at that point whose mean Kane energy is 1 eV or more lies 2.33 eV higher.", "Direct absorption that is under 1 per μm, but can still matter in a thick piece, begins at the least direct gap of 2.62 eV.", "Some polarisation reaches 1 per μm at 3.07 eV, and at 3.89 eV all of them do, a spread of 0.82 eV. By axis, it is first reached at 3.89 eV across c and 3.07 eV along c.", "Up to 10 eV, the mean ε₂, smoothed, has a peak of 21 at 6.4 eV.", "The mean index rises by 0.0905 from 656 to 486 nm, for an Abbe number of 17.9, which doesn't count, since the crystal absorbs at or near those wavelengths.", "Sunlight (AM1.5G) offers 4.8 mA/cm² above the band gap of 2.62 eV, of which a film 500 nm thick on a mirror, with no reflection at its front, absorbs 1.1. With only the radiative loss of a perfect absorber with that gap, a film's efficiency would be 2.3%.", "Spin–orbit coupling, which is left out, narrows the least direct gap by 0.26 eV, and may move the onsets by as much."]}, "run_times": {"this_property": ["HSE06 single point with band energies (4 atoms, 108 k-points, bands at 1 k-point): 6 s on 16 vCPUs (AMD EPYC).", "r²SCAN single point with independent-particle optics, 2 runs (4 atoms, 192 k-points): 5 s (1 k-point for the optics, 8 empty bands) and 28 s (17 empty bands) on 4 vCPUs.", "Together these used 3.8 vCPU-minutes."]}}